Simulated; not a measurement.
{"formula": "CsAlP2SeS6", "space_group": "C2", "property": "band gap", "method": {"name": "HSE06, without phonons or spin–orbit coupling, but for the values that name the coupling", "program": "dft", "known_error": "In our tests on 150 semiconductors to which it gave 1 to 4 eV, HSE06 missed the measured gap by 0.3 eV on average, and was up to about 1 eV too narrow in ionic ones."}, "notes": ["HSE06's band edges were sought on its k-mesh, at points where the ground state's bands lie at or near their edges, and where its own levels pointed to a narrower gap. So a place that symmetry doesn't fix is usually taken from those bands, and is only rough.", "Coordinates of k are in the reciprocal axes of the conventional cell."], "structure": {"cell": {"a": 8.739, "b": 9.493, "c": 6.872, "beta": 96.87}, "sites": [["Cs", "2a", 0, 0, 0], ["Al", "2b", 0, 0.6027, 0.5], ["P", "4c", 0.2052, 0.2526, 0.5755], ["Se", "2b", 0, 0.1043, 0.5], ["S", "4c", 0.1402, 0.4276, 0.7115], ["S", "4c", 0.1554, 0.6315, 0.2344], ["S", "4c", 0.1803, 0.7755, 0.6613]], "relaxed_in": "r²SCAN+rVV10", "starting_structure": "a calculated one from the Open Quantum Materials Database"}, "values": {"band_gap_eV": 3.54, "gap_type": "indirect", "valence_top_at": "near k = (0, 0.4, 0)", "conduction_bottom_at": "near k = (0.23, 0.57, −0.25)", "least_direct_gap_eV": 3.61, "least_direct_gap_at": "Γ", "band_gap_with_spin_orbit_eV": 3.52}, "ground_state": {"method": "r²SCAN+rVV10", "program": "dft", "energy_above_hull_meV_per_atom": 0, "band_gap_eV": 2.81, "magnetic_order": "none"}, "notes_on_the_results": {"notes": ["At their nearest, the two edges' k-points lie 0.29 Å⁻¹ apart.", "The gap with spin–orbit coupling is HSE06's, less the 0.02 eV that the coupling takes from the gap in r²SCAN on this structure."]}, "run_times": {"this_property": ["HSE06 single point with band energies (11 atoms, 42 k-points, bands at 6 k-points): 12 s on 16 vCPUs (AMD EPYC).", "r²SCAN single point, 2 runs (11 atoms): 9 s (36 k-points) and 24 s (150 k-points) on 4 vCPUs (Intel Xeon).", "r²SCAN single point with band energies (11 atoms, 36 k-points, bands at 85 k-points): 8 s on 16 vCPUs (AMD EPYC).", "r²SCAN single point with band energies, 2 runs (11 atoms, 36 k-points): 6 s (bands at 15 k-points) and 10 s (bands at 29 k-points) on 4 vCPUs (AMD EPYC).", "r²SCAN+SOC single point with band energies (11 atoms, 36 k-points, with a search for the band edges over many further k-points): 23 s on 16 vCPUs (AMD EPYC).", "Together these used 15 vCPU-minutes.", "Of these, the runs added for a study of the band edges with spin–orbit coupling (methods run: r²SCAN, r²SCAN+SOC) used 12 vCPU-minutes.", "A calculation may also rest on runs that weren't added for it."]}}